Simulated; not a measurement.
{"formula": "RbAg2TeCl8", "space_group": "P-1", "property": "magnetic ground state among collinear orders", "method": {"name": "r²SCAN+rVV10", "program": "dft", "known_error": "On insulators without a U in our tests, it told rightly whether a magnet has a net moment or is an antiferromagnet in 124 of 135, missed measured ordered moments by 0.4 μB on average, and gave an order to 9 of 22 that really have none. Its competing phases and elements may have used any of our builds. Put on one zero, their energies agreed within 0.13 meV per atom in nine of ten, but about one magnetic run in fifty ended in another state."}, "notes": ["The moments are spins alone, and a site's is that within a sphere whose radius is about 0.4 of its atom's shortest bond.", "A label such as Cl2 counts that element's sites, in the structure's order.", "The values with spin–orbit coupling rest on a further run, with no atom moved and the spins started along c. All the others leave it out."], "caution": "Some of these results are doubtful; see the notes after them.", "structure": {"cell": {"a": 6.374, "b": 6.469, "c": 8.701, "alpha": 66.41, "beta": 79.39, "gamma": 80.83}, "sites": [["Rb", "1a", 0, 0, 0], ["Ag", "2i", 0.4169, 0.463, 0.2235], ["Te", "1b", 0, 0, 0.5], ["Cl", "2i", 0.0804, 0.6666, 0.7714], ["Cl", "2i", 0.2426, 0.7761, 0.34], ["Cl", "2i", 0.3041, 0.1966, 0.5211], ["Cl", "2i", 0.5156, 0.7768, 0.9559]], "relaxed_in": "r²SCAN+rVV10", "starting_structure": "a calculated one from the Alexandria database"}, "values": {"magnetic_order": "antiferromagnetic", "kind_of_order_is_decided_in_this_method": true, "net_moment_μB_per_formula_unit": 0.0, "site_moments_μB": {"Ag": [0.15, -0.15], "Cl2": [0.05, -0.05], "Cl4": [0.12, -0.12]}, "with_spin_orbit": {"sizes_of_spin_moments_μB": {"Ag": 0.16}}, "without_it_on_the_same_k_points": {"sizes_of_spin_moments_μB": {"Ag": 0.16}}, "list_of_orders": [{"order": "the ground state's order (spins opposed in none of the Ag–Ag pairs at 3.69 Å, none at 5.33 Å and all at 6.08 Å)", "energy_meV_per_magnetic_atom": -3.0}, {"order": "spins opposed in none of the Ag–Ag pairs at 3.69 Å, all at 5.33 Å and none at 6.08 Å", "energy_meV_per_magnetic_atom": -2.3}, {"order": "parallel spins", "energy_meV_per_magnetic_atom": 0}, {"order": "spins opposed in none of the Ag–Ag pairs at 3.69 Å, all at 5.33 Å and all at 6.08 Å", "energy_meV_per_magnetic_atom": 0.0}, {"order": "spins opposed in all of the Ag–Ag pairs at 3.69 Å, all at 5.33 Å and none at 6.08 Å", "energy_meV_per_magnetic_atom": 4.1}]}, "ground_state": {"method": "r²SCAN+rVV10", "program": "dft", "energy_above_hull_meV_per_atom": 80}, "notes_on_the_results": {"notes": ["By their coarse meshes of k-points, the list's energies can be several meV off.", "The crystal's relaxation moved far from the starting structure.", "Spins are parallel out to 5.33 Å, and opposed in all of the Ag–Ag pairs at 6.08 Å and in all at 6.37 Å. The spins form alternating (1 −1 0) layers, 4.1 Å apart.", "This is the lowest state found from 22 collinear starts. The list's distances and energies, per Ag, are from rougher runs with fewer k-points, on the structure relaxed from parallel spins. With the full k-points, and relaxed only where that promised a gain, this state lies 3.4 meV per Ag below parallel spins. Relaxing this order promised next to no gain, so its structure is the one to which the parallel start relaxed. The list leaves out further states, from +4.9 up.", "In r²SCAN+rVV10, a gap as narrow as this crystal's is often half the real one, or less."]}}